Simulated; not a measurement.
{"formula": "YSc2N3", "space_group": "Immm", "property": "effective masses", "method": {"name": "r²SCAN without spin–orbit coupling or phonons, as the bare bands' conductivity masses, averaged over each edge's carriers at 300 K", "program": "Our DFT code and BoltzTraP2 26.3.1"}, "notes": ["A carrier's mass is the harmonic mean over directions.", "The distance to the next band is the least at one k-point, among the states within 0.1 eV of the edge.", "Coordinates of k are in the reciprocal axes of the conventional cell."], "caution": "Some of these results are doubtful; see the notes after them.", "structure": {"cell": {"a": 3.27, "b": 4.663, "c": 9.843}, "sites": [["Y", "2a", 0, 0, 0], ["Sc", "4i", 0, 0, 0.3315], ["N", "2d", 0.5, 0, 0.5], ["N", "4j", 0.5, 0, 0.1762]], "relaxed_in": "r²SCAN", "starting_structure": "a calculated one from the Alexandria database"}, "values": {"electron_mass_mₑ": 0.24, "electron_masses_by_direction_mₑ": {"along b": 0.22, "along a": 0.26, "along c": 0.27}, "electron_density_of_states_mass_mₑ": 0.63, "effective_density_of_conduction_states_at_300_K_per_cm3": 1.3e+19, "conduction_bottom_at": "zone-boundary point k = (0.5, 0, 0.5)", "distance_to_the_next_conduction_band_eV": 1.39, "hole_mass_mₑ": 0.47, "hole_masses_by_direction_mₑ": {"along b": 0.32, "along a": 0.59, "along c": 0.62}, "hole_density_of_states_mass_mₑ": 0.73, "effective_density_of_valence_states_at_300_K_per_cm3": 1.6e+19, "valence_top_at": "Γ", "distance_to_the_next_valence_band_eV": 0.0}, "ground_state": {"method": "r²SCAN", "program": "our DFT code", "energy_above_hull_meV_per_atom": 62, "magnetic_order": "none"}, "repeats": [{"of": "a calculation of effective masses", "report": ["Carrier masses, on the structure that our DFT code relaxed, by BoltzTraP2 on VASP's bands in r²SCAN without spin–orbit coupling, whose gap is 0.40 eV. They are averaged over the carriers in all of a band edge's valleys at 300 K, with one relaxation time. Below, k is in the reciprocal axes of the conventional cell.", "Electrons, whose edge lies at the zone-boundary point k = (0.5, 0, 0.5): 0.22 mₑ along b, 0.26 along a and 0.27 along c, with a harmonic mean of 0.24. Their density-of-states mass, with all bands and valleys, is 0.63 mₑ. At the edge's own wavevector, the next band lies 2.43 eV higher. Among the states within 0.1 eV of the edge, that vertical distance falls to about 1.32 eV.", "Holes, whose edge lies at Γ: 0.32 mₑ along b, 0.59 along a and 0.61 along c, with a harmonic mean of 0.47. Their density-of-states mass, with all bands and valleys, is 0.73 mₑ. At the edge's own wavevector, the next band lies 0.02 eV lower. Among the states within 0.1 eV of the edge, that vertical distance falls to about 0.01 eV.", "Each run chooses its own uniform k-mesh, which here has 648 points, so part of any difference from another run may be the mesh's."], "run_times": {"this_calculation": ["BoltzTraP2, band interpolation and Boltzmann transport (6 atoms, 4 bands, 592 irreducible k-points): 7 s on 4 vCPUs (Intel Xeon)."]}}], "notes_on_the_results": {"notes": ["The gap of these bands, 0.40 eV, is well under HSE06's with spin–orbit coupling, 0.95, so a light band's mass is probably too light.", "A check of the slopes at some points suggests that the interpolation makes the holes about 11% too heavy.", "The remaining notes are on the crystal's structure and ground state.", "In r²SCAN, a gap as narrow as this crystal's is often half the real one, or less."], "on_the_method": {"known_error": "These bands' gap is far from HSE06's, which our tests don't cover, and a light band's mass can then be off by a factor of two or more."}}, "run_times": {"this_property": ["Our DFT code, r²SCAN single point with band energies, 5 runs (6 atoms, 320 k-points): from 11 s (bands at 112 k-points) to 20 s (bands at 320 k-points) on 4 vCPUs (AMD EPYC), summing to 79 s.", "BoltzTraP2, band interpolation and Boltzmann transport (6 atoms, 4 bands, 592 irreducible k-points): 11 s on 4 vCPUs (Intel Xeon).", "Together these used 6.0 vCPU-minutes."]}}